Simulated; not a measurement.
{"formula": "BaMg6Sn4", "space_group": "P-6m2", "property": "Bader charges", "method": {"name": "r²SCAN, with Bader's analysis of the density", "program": "our DFT code", "known_error": "In our tests on over 100 crystals, our DFT code's and VASP's mean charges of an element differed by 0.01 e in the median, and by about 0.3 e at most, in perchlorates, where our DFT code's match a calculation with all the electrons."}, "notes": ["Sites are numbered by element in the order of the structure's list, and are given only where an element's atoms differ by 0.05 e or more.", "A Bader charge is not an oxidation state: in a salt it's usually smaller, and in an alloy it also counts how the atoms share the space.", "Our own script averages the atoms' charges, and gives any maximum of the density on a bond between two like atoms of a non-metal or metalloid to those atoms.", "Electrons between the atoms, as in an electride, count as an atom's unless the density has a maximum there.", "The values leave out spin–orbit coupling."], "values": {"mean_charges_e": {"Ba": 1.2, "Mg": 1.44, "Sn": -2.47}, "charges_of_unlike_sites_e": {"Mg1": 1.49, "Mg2": 1.4, "Sn1": -3.08, "Sn2": -2.26}, "mean_basin_volumes_Å3": {"Ba": 30.0, "Mg": 8.6, "Sn": 51.8}}, "structure": {"cell": {"a": 8.48, "c": 4.64}, "sites": [["Ba", "1a", 0, 0, 0], ["Mg", "3j", 0.5384, 0.4616, 0], ["Mg", "3k", 0.2037, 0.7963, 0.5], ["Sn", "1c", "1/3", "2/3", 0], ["Sn", "3k", 0.8078, 0.1922, 0.5]], "relaxed_in": "r²SCAN", "starting_structure": "a calculated one from the Alexandria database"}, "ground_state": {"method": "r²SCAN", "program": "our DFT code", "energy_above_hull_meV_per_atom": 103, "magnetic_order": "none"}, "run_times": {"this_property": ["Our DFT code, r²SCAN single point with Bader charges (11 atoms, 396 k-points): 51 s on 4 vCPUs (Intel Xeon)."]}}